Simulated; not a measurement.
{"formula": "CaAc2ZrO6", "space_group": "P2_1/c", "property": "Bader charges", "method": {"name": "r²SCAN, with Bader's analysis of the density", "program": "our DFT code", "known_error": "In our tests on over 100 crystals, our DFT code's and VASP's mean charges of an element differed by 0.01 e in the median, and by about 0.3 e at most, in perchlorates, where our DFT code's match a calculation with all the electrons."}, "notes": ["A Bader charge is not an oxidation state: in a salt it's usually smaller, and in an alloy it also counts how the atoms share the space.", "Our own script averages the atoms' charges, and gives any maximum of the density on a bond between two like atoms of a non-metal or metalloid to those atoms.", "The values leave out spin–orbit coupling.", "The remaining notes are on the crystal's structure and ground state.", "The gap in r²SCAN is typically 20 to 30% too narrow, by our tests."], "structure": {"cell": {"a": 5.931, "b": 6.092, "c": 10.335, "beta": 125}, "sites": [["Ca", "2a", 0, 0, 0], ["Ac", "4e", 0.2362, 0.0473, 0.7484], ["Zr", "2d", 0.5, 0, 0.5], ["O", "4e", 0.1618, 0.1894, 0.4479], ["O", "4e", 0.2523, 0.7155, 0.4398], ["O", "4e", 0.3687, 0.042, 0.2636]], "relaxed_in": "r²SCAN", "starting_structure": "a calculated one from the Alexandria database"}, "values": {"mean_charges_e": {"Ca": 1.56, "Ac": 2.25, "Zr": 2.61, "O": -1.45}, "mean_basin_volumes_Å3": {"Ca": 11.1, "Ac": 21.7, "Zr": 9.9, "O": 14.8}}, "ground_state": {"method": "r²SCAN", "program": "our DFT code", "energy_above_hull_meV_per_atom": 0, "magnetic_order": "none"}, "run_times": {"this_property": ["Our DFT code, r²SCAN single point with Bader charges (20 atoms, 126 k-points): 26 s on 16 vCPUs (Intel Xeon)."]}}